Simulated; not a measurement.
{"formula": "Ca8Ir2Pt", "space_group": "Cm", "property": "orbital make-up of the electronic states", "method": {"name": "r²SCAN, with Löwdin's projections of the states", "program": "our DFT code", "known_error": "In our tests on 61 crystals, our DFT code and VASP agreed within 0.05 eV on a centre and 1 point on a share nine times in ten, but another choice of orbitals often changes a share by 10 to 60% of itself, and typically moves a centre by 0.1 eV, or by 0.3 for an early metal's d and 0.7 for a metal's p."}, "notes": ["Our DFT code projects the states on free atoms' orbitals, made orthogonal by Löwdin's method, and our own script averages over energy, so counts and shares are approximate.", "A shell's centre is the mean energy of the middle 80% of its filled states, over all its element's atoms, and its marks are the means around their 10% and 90% points. Its count includes its share of the bonds, so a formally empty shell has one too.", "Energies are from the Fermi level, and states are counted down to −12 eV. A shell may have gaps between its marks, so its centre is a mean and needn't be a level. Weight in a distant band can pull a mark far out, and the centre too.", "Densities of states are of both spins, and are converged to about 5%, except beside narrow peaks and in dips. Those at the Fermi level are averaged over about 0.1 eV, so beside a steep edge they take in its tail.", "The rest of the states lies in shells that aren't named, such as most elements' outer s, or in no orbital, as between the atoms. Most metals' empty p shells aren't projected on, so their neighbours' counts and shares take in part of that weight.", "The empty d shell of Ca is projected on for the shares, and not for the counts.", "The d shell of Ca is wide enough to take in part of the neighbours' states, so its weight at the Fermi level can be too high.", "These states are calculated without spin–orbit coupling, which would split Ir 5d and Pt 5d."], "structure": {"cell": {"a": 8.684, "b": 12.777, "c": 5.992, "beta": 107.79}, "sites": [["Ca", "2a", 0, 0, 0], ["Ca", "2a", 0.2744, 0, 0.5994], ["Ca", "4b", 0.1286, 0.2795, 0.7899], ["Ca", "4b", 0.3373, 0.3662, 0.3735], ["Ca", "4b", 0.4333, 0.1355, 0.1876], ["Ir", "4b", 0.1413, 0.1849, 0.3021], ["Pt", "2a", 0.6299, 0, 0.9708]], "relaxed_in": "r²SCAN", "starting_structure": "a calculated one from the Alexandria database"}, "values": {"filled_shells": {"Ir 5d": {"electrons_per_atom": 8.9, "centre_eV": -1.87, "lower_mark_eV": -2.2, "upper_mark_eV": -1.5}, "Pt 5d": {"electrons_per_atom": 9.6, "centre_eV": -2.88, "lower_mark_eV": -3.1, "upper_mark_eV": -2.5}}, "states_at_the_fermi_level_per_eV_per_atom": 0.61, "mean_states_per_eV_per_atom_in_ranges_from_the_fermi_level": {"−1.5 to 0 eV": 0.46, "−0.3 to 0 eV": 0.51, "0 to 0.3 eV": 0.44, "0 to 1.5 eV": 0.68}, "shares_at_the_fermi_level_percent": {"Ca 3d": 51, "Ir 5d": 7, "Pt 5d": 2, "the rest": 39}, "states_at_the_fermi_level_per_eV_per_atom_of_its_element": {"Ca 3d": 0.43, "Ir 5d": 0.24, "Pt 5d": 0.12}}, "ground_state": {"method": "r²SCAN", "program": "our DFT code", "energy_above_hull_meV_per_atom": 77, "magnetic_order": "none"}, "notes_on_the_results": {"notes": ["Within 1.5 eV of the Fermi level the density of states, per eV and atom and averaged over about 0.1 eV, is highest (1.13) at +1.45 eV. Within 1.5 eV of the Fermi level it is lowest (0.32) at −0.45 eV."]}, "run_times": {"this_property": ["Our DFT code, r²SCAN single point with density of states, 2 runs (11 atoms, 150 k-points, 1,200-point k-mesh for the density of states): 1.9 to 2.5 min each on 16 vCPUs.", "Of these, the runs added for the analysis of the shells (methods run: r²SCAN) used 41 vCPU-minutes.", "Of these, the runs added for the analysis of the Fermi level (methods run: r²SCAN) used 30 vCPU-minutes.", "A calculation may also rest on runs that weren't added for it."]}}